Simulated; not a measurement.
{"subject": "2H-WSe₂ with Sb on 1% of the Se sites (3.2×10²⁰ cm⁻³)", "series": ["Dopants on 1% of the Se sites of 2H-WSe₂ (3.2×10²⁰ cm⁻³)", "Sb on Se in 2H-WSe₂"], "host": {"name": "2H-WSe₂", "space_group": "P6_3/mmc", "conventional_vectors_ang": {"a": [3.3, 0.0, 0.0], "b": [-1.65, 2.858, 0.0], "c": [0.0, 0.0, 13.151]}, "about": "Its lattice was relaxed beforehand in our DFT code, with r²SCAN+rVV10. It's the bulk layered crystal, and not a monolayer. Where the cell has several layers, only one holds a dopant.", "conduction_edge_at": "0.54 of the way from Γ to K", "valence_edge_at": "Γ"}, "cell": {"about": "One neutral dopant in a periodic cell with the undoped lattice, so the dopants form an ordered array, all of them substitutional, with no pairs, clusters or compensating defects. It doesn't show whether so much can be dissolved, or how much of it would be active in a real sample. In particular, one neutral dopant can't form a negative DX centre by taking another's electron.", "formula": "W50Se99Sb", "nearest_dopants_apart_ang": 13.2, "vectors_ang": [[0.0, 0.0, 13.151], [16.5, 0.0, 0.0], [8.25, 14.29, 0.0]]}, "structure": {"method": "r²SCAN+rVV10 in VASP 6.6.1 (our patched build), on a k-mesh of 3×3×3, through Γ, with our own optimiser. PBEsol first relaxed 6 starts with no symmetry in a cell of 72 atoms: the dopant on its site, with its neighbours moved out or in, with a bond broken in either of two ways, and shaken. r²SCAN+rVV10 then relaxed the lowest few there, each with the symmetry that it nearly had, and the best once more with no symmetry and a bond stretched. The lowest, and up to three others that might be lower at this concentration, were then relaxed in this cell. A form with less symmetry is taken only if it's lower by about 0.03 eV. In r²SCAN+rVV10, a dopant whose valence differs from the replaced atom's began with a moment, and unless one is given lost it, or was lower without it. A hybrid's own relaxation, which wasn't run, might trap a carrier that this leaves free.", "site": "Se site, beside 3 W", "point_group": "3m", "keeps_the_site's_symmetry": true, "dopant's_move_ang": 0.27, "bonds_ang": ["W 2.735", "W 2.735", "W 2.735"], "the_replaced_atom's_bonds_ang": ["W 2.533", "W 2.533", "W 2.533"], "atoms_near_the_dopant_ang": ["Sb 0.000 0.000 0.000", "W -1.666 -0.962 1.944", "W 0.000 1.924 1.944", "W 1.666 -0.962 1.944", "Se 1.654 2.863 0.276", "Se -1.653 -2.864 0.276", "Se 3.307 0.000 0.276", "Se 1.653 -2.864 0.276", "Se -3.306 0.000 0.276", "Se -1.654 2.863 0.276", "Se -1.654 -0.955 -2.981", "Se 0.000 1.909 -2.981", "Se 1.654 -0.955 -2.981", "Se 0.000 0.000 3.577"]}, "lattice_strain": {"no_result": "It's left out, as this cell's k-mesh is too coarse. "}, "bands": {"method": "Each method is a self-consistent run in VASP 6.6.1 (our patched build) on the structure above, with a Gaussian smearing of 0.08 eV and no spin–orbit coupling. Our own script unfolds its orbitals by projecting them on the host's Bloch states. A doped cell's band edge is where most of the weight of the host's edge state has gone, so the dopant's own states may lie in the gap beyond it. Where the dopant splits degenerate states, an edge or valley is the mean of those that fold onto one k-point of the cell. Changes are from the same cell with no dopant, and an edge's own shift is against the mean potential at the cores of the host's atoms beyond the dopant's neighbours. A share on an atom is that of the weight within all the atoms' spheres. Carriers count as free where over half of their orbital (or 35%, if that gives a whole number of them) lies on the host's few states nearest the edge, or nearly all on its nearest dozen, and the edge itself holds some. Two filled orbitals that share one such state evenly count as one. The plane waves reach 330 eV, with the PAW files Sb_GW, Se_GW and W_sv. The undoped host's Fermi surface for that many carriers comes from fine k-meshes of its primitive cell, in the same method, at 0 K, and gives the rigid bands' values. The unfolded band's shift and slope at 4 pairs of k-points then give the values with the dopant, and those with the same carriers in a uniform background in its place. Those points lie away from the array's Bragg planes, on HSE06's surface for the nearest of 0.5, 1, 2 or 3 carriers in the cell. An ordered array also slows an orbital just by mixing in the host's states that it folds nearby, as a random alloy wouldn't. So the slope is divided by that which the same mixture of up to 14 of the nearest would have in the rigid bands. The Fermi level and the edges keep the array's repulsion between those states, except among nearly level ones, whose mean is taken. The optical mass is ne²/ε₀ωp², with ωp unscreened, so a measured plasma edge lies lower by about √ε∞. It has no enhancement by phonons. None of these functionals has the carriers' dynamical screening, which narrows a real doped crystal's gap, and only the hybrid has part of their exchange. The array folds host states near the valence edge onto each other, and the dopant's self-consistent potential mixes them. The scattering potential is the root-mean-square matrix element between those that first become nearly level, about 0.22 eV from the edge and 1.16 Å⁻¹ apart, times the cell's volume. Where a second band is nearly level at the same wavevector, the mean includes the element with it too, which may be zero by symmetry. In the Born approximation the rate of scattering between them goes as its square. It isn't a mobility, and says nothing of scattering between other states. It's left out where the dopant mixes them strongly with further levels.", "known_error": "The masses missed our check against measured plasma energies: for 10 pairs of host and dopant, HSE06's median error was 32%, and the meta-GGAs' 19 to 34%. In HSE06, Mo in In₂O₃ got no mass, and counts as a miss. P in Ge was within 1%, Sn in In₂O₃ about 10% too light, C in GaAs 45% too heavy, and Nb in SrTiO₃ 65% too light. Two labs' masses for Al in ZnO themselves differ by a factor of 1.8. The rise of the absorption edge, or of the Fermi level over the valence edge, missed our check: for 10 donors in oxides and GaN, HSE06's was always above the measured one, by a median of 0.24 eV, or 82%, and the meta-GGAs' by 0.23 to 0.29 eV. It had the right order in 39 of the 41 pairs of one lab's samples that differ by over 0.05 eV. The gap's narrowing by carriers missed our check: for Si in β-Ga₂O₃ and Zn in GaAs, HSE06 gave only about 12% of that inferred from measurements, and the meta-GGAs about 5%. In our tests on F in ZnO and Al in Si, a cutoff of 620 eV with finer grids moved the meta-GGAs' change of gap, Fermi level and mass by at most 1%. For Al in 54 atoms of Si, a finer k-mesh moved HSE06's by 3%, 1% and under 1%. The array's shape matters. For 147 dopants in two shapes of cell, scaled to one concentration, r²SCAN's change of gap differed by a median of 0.012 eV (28% of it), and for one in ten by over 0.04 eV, or more than its own size. Between two shapes of cell, for 120 donors and acceptors in r²SCAN, the dopant's effect on the Fermi level differed by a median of 0.006 eV (2% of its depth), and for one in ten by over 0.04 eV (9%). Its effect on the mass differed by under 4% of the mass for nine in ten. ", "r²SCAN, a meta-GGA": {"k_mesh": "3×3×3, through Γ", "spin": "It was run without spin.", "outcome": "Each dopant gives 1 free hole to the host's valence band, or 3.2×10²⁰ cm⁻³.", "undoped_gap_eV": 1.136, "gap_change_eV": -0.025, "conduction_edge": {"shift_eV": 0.01, "weight_kept_percent": 99, "on_the_dopant_percent": 0.3}, "valence_edge": {"shift_eV": 0.035, "weight_kept_percent": 97, "on_the_dopant_percent": 1.8}, "next_valleys": [{"band": "conduction", "at": "0.25 of the way from K to H", "from_the_edge_when_undoped_eV": 0.255, "change_eV": 0.005}, {"band": "valence", "at": "K", "from_the_edge_when_undoped_eV": 0.225, "change_eV": -0.053}], "free_holes": {"with_the_dopant": {"fermi_level_below_the_valence_edge_eV": 0.182, "fermi_level_below_the_conduction_edge_eV": 1.293, "optical_mass_in_electron_masses": 0.913, "unscreened_plasma_energy_eV": 0.698}, "undoped_in_a_uniform_background": {"gap_change_eV": 0.005, "fermi_level_below_the_valence_edge_eV": 0.199, "optical_mass_in_electron_masses": 0.854, "unscreened_plasma_energy_eV": 0.721}, "undoped_with_rigid_bands": {"fermi_level_below_the_valence_edge_eV": 0.2, "optical_mass_in_electron_masses": 0.851, "optical_mass_by_axis": {"across c": 0.811, "along c": 0.945}, "unscreened_plasma_energy_eV": 0.723, "states_at_the_fermi_level_per_eV_cm3": 2.5e+21}, "rigid_bands'_change_with_spin_orbit_coupling": {"fermi_level's_depth_eV": -0.033, "optical_mass_percent": -13}}, "band_at_the_fermi_surface": {"slope_over_the_undoped_band's": 0.93, "at_each_pair_of_k_points": [0.93, 0.93, 0.93, 0.93], "with_only_the_seven_nearest_put_down_to_the_array": 0.91, "with_the_array's_own_slowing": 0.83, "weight_kept_percent": 88, "on_the_dopant_percent": 3.6, "mostly_in_its_shell": "p", "on_the_replaced_atom_when_undoped_percent": 0.3}}, "TASK, a meta-GGA made for band gaps": {"k_mesh": "3×3×3, through Γ", "spin": "It was run without spin.", "outcome": "Each dopant gives 1 free hole to the host's valence band, or 3.2×10²⁰ cm⁻³.", "undoped_gap_eV": 1.395, "gap_change_eV": -0.032, "conduction_edge": {"shift_eV": 0.008, "weight_kept_percent": 99, "on_the_dopant_percent": 0.2}, "valence_edge": {"shift_eV": 0.04, "weight_kept_percent": 97, "on_the_dopant_percent": 1.7}, "next_valleys": [{"band": "conduction", "at": "0.25 of the way from K to H", "from_the_edge_when_undoped_eV": 0.186, "change_eV": 0.006}, {"band": "valence", "at": "K", "from_the_edge_when_undoped_eV": 0.222, "change_eV": -0.056}], "free_holes": {"with_the_dopant": {"fermi_level_below_the_valence_edge_eV": 0.192, "fermi_level_below_the_conduction_edge_eV": 1.555, "optical_mass_in_electron_masses": 0.86, "unscreened_plasma_energy_eV": 0.719}, "undoped_in_a_uniform_background": {"gap_change_eV": 0.002, "fermi_level_below_the_valence_edge_eV": 0.21, "optical_mass_in_electron_masses": 0.816, "unscreened_plasma_energy_eV": 0.738}, "undoped_with_rigid_bands": {"fermi_level_below_the_valence_edge_eV": 0.21, "optical_mass_in_electron_masses": 0.815, "optical_mass_by_axis": {"across c": 0.777, "along c": 0.902}, "unscreened_plasma_energy_eV": 0.739, "states_at_the_fermi_level_per_eV_cm3": 2.4e+21}}, "band_at_the_fermi_surface": {"slope_over_the_undoped_band's": 0.95, "at_each_pair_of_k_points": [0.95, 0.95, 0.95, 0.95], "with_only_the_seven_nearest_put_down_to_the_array": 0.93, "with_the_array's_own_slowing": 0.83, "weight_kept_percent": 88, "on_the_dopant_percent": 3.1, "mostly_in_its_shell": "p", "on_the_replaced_atom_when_undoped_percent": 0.3}}, "LAK, a meta-GGA made for gaps and bonding": {"k_mesh": "3×3×3, through Γ", "spin": "It was run without spin.", "outcome": "Each dopant gives 1 free hole to the host's valence band, or 3.2×10²⁰ cm⁻³.", "undoped_gap_eV": 1.201, "gap_change_eV": -0.031, "conduction_edge": {"shift_eV": 0.011, "weight_kept_percent": 99, "on_the_dopant_percent": 0.3}, "valence_edge": {"shift_eV": 0.041, "weight_kept_percent": 97, "on_the_dopant_percent": 2.0}, "next_valleys": [{"band": "conduction", "at": "0.25 of the way from K to H", "from_the_edge_when_undoped_eV": 0.26, "change_eV": 0.005}, {"band": "valence", "at": "K", "from_the_edge_when_undoped_eV": 0.223, "change_eV": -0.048}], "free_holes": {"with_the_dopant": {"fermi_level_below_the_valence_edge_eV": 0.188, "fermi_level_below_the_conduction_edge_eV": 1.358, "optical_mass_in_electron_masses": 0.883, "unscreened_plasma_energy_eV": 0.71}, "undoped_in_a_uniform_background": {"gap_change_eV": 0.001, "fermi_level_below_the_valence_edge_eV": 0.207, "optical_mass_in_electron_masses": 0.827, "unscreened_plasma_energy_eV": 0.733}, "undoped_with_rigid_bands": {"fermi_level_below_the_valence_edge_eV": 0.207, "optical_mass_in_electron_masses": 0.827, "optical_mass_by_axis": {"across c": 0.801, "along c": 0.882}, "unscreened_plasma_energy_eV": 0.734, "states_at_the_fermi_level_per_eV_cm3": 2.4e+21}}, "band_at_the_fermi_surface": {"slope_over_the_undoped_band's": 0.94, "at_each_pair_of_k_points": [0.94, 0.94, 0.94, 0.94], "with_only_the_seven_nearest_put_down_to_the_array": 0.91, "with_the_array's_own_slowing": 0.82, "weight_kept_percent": 87, "on_the_dopant_percent": 3.9, "mostly_in_its_shell": "p", "on_the_replaced_atom_when_undoped_percent": 0.3}, "scattering_potential_for_holes_eV_ang3": 19.0}, "no_result": {"HSE06": "It wasn't run in this cell."}, "agreement": "The methods agree on the number of free carriers. At the undoped lattice the gap narrows in r²SCAN, TASK and LAK. Against the rigid bands', the optical mass changes by no more than 8% in r²SCAN, TASK and LAK."}, "run_times": ["PBEsol relaxation of a doped cell in VASP, 6 runs (72 atoms): 384 to 1,155 s each on 8 vCPUs (AMD EPYC, Intel Xeon).", "r²SCAN+rVV10 relaxation of a doped cell in VASP, 3 runs (72 to 150 atoms): 1,651 to 4,915 s each on 32 vCPUs (AMD EPYC).", "r²SCAN bands of the doped cell in VASP (150 atoms): 3,852 s on 32 vCPUs (AMD EPYC).", "r²SCAN bands of the undoped cell in VASP (150 atoms): 2,449 s on 32 vCPUs (Intel Xeon).", "r²SCAN bands of the undoped cell with carriers in a uniform background in VASP (150 atoms): 2,954 s on 32 vCPUs (AMD EPYC).", "TASK bands of the doped cell in VASP (150 atoms): 5,859 s on 32 vCPUs (AMD EPYC).", "TASK bands of the undoped cell in VASP (150 atoms): 2,541 s on 32 vCPUs (AMD EPYC).", "TASK bands of the undoped cell with carriers in a uniform background in VASP (150 atoms): 3,288 s on 32 vCPUs (Intel Xeon).", "LAK bands of the doped cell in VASP (150 atoms): 4,503 s on 32 vCPUs (AMD EPYC).", "LAK bands of the undoped cell in VASP (150 atoms): 2,199 s on 32 vCPUs (Intel Xeon).", "LAK bands of the undoped cell with carriers in a uniform background in VASP (150 atoms): 2,457 s on 32 vCPUs (AMD EPYC).", "r²SCAN+rVV10 stress of the doped cell in VASP (150 atoms): 3,785 s on 32 vCPUs (AMD EPYC).", "r²SCAN+rVV10 stress of the undoped cell in VASP (150 atoms): 2,980 s on 32 vCPUs (AMD EPYC)."]}